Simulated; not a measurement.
{"formula": "KGe2V3O9", "space_group": "P6_3/mmc", "property": "band gap and magnetic moments under pressure", "method": {"name": "r²SCAN+U (U = 1 eV on V), from cells of slightly less and more volume with the shape and atoms relaxed, at 0 K", "program": "dft", "known_error": "In our tests of r²SCAN on nine mostly stiff crystals without moments, the gap's dE/d ln V was on average 1.0 eV from the measured one and its dE/dP 7 meV per GPa, though a soft crystal's error per GPa can be many times that, and those tests say nothing of a magnet's slopes."}, "notes": ["The remaining notes are on the crystal's structure and ground state.", "In our tests on oxides, the gap in r²SCAN with a U missed measured ones by 0.5 eV on average, and was about as often too wide as too narrow.", "r²SCAN+U can choose the wrong magnetic order, or give one to a crystal that really has none."], "caution": "Some of these results are doubtful; see the notes after them.", "values": {"gap_slope_with_pressure_meV_per_GPa": -4.7, "gap_slope_with_log_volume_eV": 0.49, "least_direct_gap_slope_with_log_volume_eV": 0.46, "log_moment_slope_with_log_volume": 0.18, "hydrostatic_bulk_modulus_GPa": 105}, "structure": {"cell": {"a": 5.883, "c": 13.661}, "sites": [["K", "2c", "1/3", "2/3", 0.25], ["Ge", "4e", 0, 0, 0.1225], ["V", "6g", 0.5, 0, 0], ["O", "2b", 0, 0, 0.25], ["O", "4f", "1/3", "2/3", 0.5683], ["O", "12k", 0.1656, 0.3312, 0.0855]], "relaxed_in": "r²SCAN+U (U = 1 eV on V)", "starting_structure": "a calculated one from the Materials Project"}, "ground_state": {"method": "r²SCAN+U", "program": "dft", "energy_above_hull_meV_per_atom": 0, "band_gap_eV": 1.43, "magnetic_order": "antiferromagnetic"}, "notes_on_the_results": {"notes": ["With 2% less and more volume (steps of 0.02 in ln V), and the shape and atoms relaxed, in the same magnetic order, the pressure changes by +2.19 and −2.02 GPa, which is a bulk modulus of 105 GPa. Each 1% of volume changes a by 0.32% and c by 0.36%.", "The r²SCAN+U gap changes by −11 meV when squeezed and by +9 meV when stretched, so dE/d ln V is 0.49 eV and dE/dP is −4.7 meV per GPa.", "The least direct gap changes by −10 meV when squeezed and by +8 meV when stretched, so its dE/d ln V is 0.46 eV and its dE/dP is −4.4 meV per GPa.", "The integral of the spin density's size, which is 0.41 μB per atom, changes by −0.36% when squeezed and by +0.35% when stretched, so d ln m/d ln V is 0.18.", "A slope of under 1 eV in the volume is within the method's error, so even its sign is unsure.", "The remaining notes are on the crystal's structure and ground state.", "In its magnetic order, a distortion shifts atoms by up to 0.05 Å, which is averaged out in the structure that is given."]}, "run_times": {"this_property": ["r²SCAN+U relaxation in a fixed cell, 6 runs (60 atoms, 48 k-points, spin-polarised): from 2.5 min (3 steps) to 5.6 min (6 steps) on 16 vCPUs (AMD EPYC), summing to 26 min.", "r²SCAN+U single point with band energies, 3 runs (60 atoms, 48 k-points, bands at 69 k-points, spin-polarised): 4.1 to 4.6 min each on 16 vCPUs (AMD EPYC), summing to 13 min.", "Together these used 10 vCPU-hours."]}}